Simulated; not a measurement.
{"formula": "ZrC", "space_group": "Fm-3m", "property": "a first look at the mean thermal expansion and, from orthorhombic up, each axis's", "method": {"name": "quasi-harmonic phonons in a learned potential, starting from the crystal as relaxed in r²SCAN", "program": "the learned potential PET-MAD", "settings": {"potential": "PET-MAD"}, "run_in": "PET-MAD", "by_quantity": ["bulk modulus: PET-MAD, Reuss's bound at 300 K, on a structure that the potential relaxed and DFT didn't", "Grüneisen parameter, linear thermal expansion: PET-MAD, quasi-harmonic to first order, on a structure that the potential relaxed and DFT didn't, at 300 K", "heat capacity: PET-MAD, quasi-harmonic to first order, at constant pressure, on a structure that the potential relaxed and DFT didn't, at 300 K", "mean linear thermal expansion: PET-MAD, quasi-harmonic to first order, on a structure that the potential relaxed and DFT didn't"], "in_general": "The potential, not DFT, relaxes the crystal, whose phonons are calculated with it pulled and pushed. Grüneisen's relation gives the expansion, at the volume of 0 K. A potential's phonons can change erratically with strain. Which axis expands most is often wrong. The potential gives the forces and stresses. Our own scripts relax the crystal and take its compliance and force constants by finite differences, phonopy interpolates those, and the scripts sum over the modes.", "caveats": ["This first-order formula was chosen here over the full quasi-harmonic one because it matched measured expansions better, and this crystal may have been among those compared."]}, "values": {"mean_linear_thermal_expansion_at_300_K_by_a_learned_potential_in_10⁻⁶/K": 5.3, "mean_linear_thermal_expansion_from_300_to_1000_K_by_a_learned_potential_in_10⁻⁶/K": 6.2, "mean_Grüneisen_parameter_at_300_K_by_a_learned_potential": 1.36, "thermal_pressure_coefficient_at_300_K_by_a_learned_potential_in_MPa/K": 3.32, "Reuss_bulk_modulus_at_300_K_by_a_learned_potential_in_GPa": "206.6 (and 209.6 at 0 K without vibrations)", "heat_capacity_at_constant_pressure_at_300_K_by_a_learned_potential_in_J/(K·mol_of_atoms)": 19.7, "thermal_expansion_along_a_at_300_K_by_a_learned_potential_in_10⁻⁶/K": 5.3, "thermal_expansion_along_b_at_300_K_by_a_learned_potential_in_10⁻⁶/K": 5.3, "thermal_expansion_along_c_at_300_K_by_a_learned_potential_in_10⁻⁶/K": 5.3}, "structure": {"cell": {"a": 4.711}, "sites": [["Zr", "4a", 0, 0, 0], ["C", "4b", 0.5, 0.5, 0.5]], "relaxed_in": "r²SCAN", "starting_structure": "a measured one from the Crystallography Open Database"}, "notes_on_the_results": {"notes": ["Thermal expansion, quasi-harmonic to first order, in the learned potential PET-MAD, which learned r²SCAN. The potential itself relaxed the crystal, to 13.18 Å³ per atom, and every value here is for that structure, which DFT didn't relax. The phonons are on a dense mesh, with the crystal pulled and pushed a little. It leaves out electrons, spins, defects, melting and other changes of phase, and any anharmonicity beyond the modes' shift with strain.", "At 300 K the mean linear coefficient is 5.3 × 10⁻⁶/K. The mean coefficient is 2.2 at 100 K, 4.3 at 200 K, 5.8 at 400 K, 6.1 at 500 K, 6.3 at 700 K, 6.5 at 1000 K and 6.5 at 1300 K, and averages 6.2 from 300 to 1000 K. The modes and the stiffness are kept as at 0 K, so a real crystal's coefficient usually rises further when hot.", "At 300 K the coefficient is the mean Grüneisen parameter, 1.36, times the heat capacity, 2.45 J/(K cm³), over three times the bulk modulus, 207.7 GPa by Reuss's bound, all at the volume that zero-point motion gives at 0 K. The first two multiply to the thermal pressure coefficient, by which the pressure rises at fixed volume: 3.32 MPa/K.", "The lower half of the modes, at 191 cm⁻¹ on average and with 99% of their kinetic energy on Zr, have a Grüneisen parameter of 1.44, and add 3.4 × 10⁻⁶/K to the mean coefficient. For the upper half (496 cm⁻¹, 99% on C) those are 1.23 and 2.0.", "Zero-point motion changes the static crystal's volume by +0.46%, and warming to 300 K by a further +0.27%. That takes the bulk modulus from the static crystal's 209.6 GPa to 206.6. The heat capacity at 300 K is 19.5 J/(K·mol of atoms) at constant volume, and 19.7 at constant pressure."]}, "run_times": {"this_calculation": ["The learned potential PET-MAD, relaxation (2 atoms): 12 s on 4 vCPUs (AMD EPYC).", "The learned potential PET-MAD, relaxation, and quasi-harmonic phonons in supercells (2-atom unit cell): 34 s on 4 vCPUs (AMD EPYC).", "Together these used 3.1 vCPU-minutes."]}}